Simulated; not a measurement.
{"formula": "C12H17N3O3", "space_group": "P-1", "property": "refractive index and optical absorption", "method": {"name": "r²SCAN+rVV10 by independent particles, moved to HSE06's gap, without excitons, local fields, phonons or spin–orbit coupling", "program": "dft", "known_error": "In our tests on three crystals of molecules or rare-gas atoms the refractive index was 6 to 9% too high, partly because their relaxed cells are denser than the measured ones."}, "notes": ["Local fields, which are strong in a molecule or a molecular ion, would lower the index most along its bonds, and can halve the birefringence, though they hardly changed a carbonate's.", "The onsets rest on HSE06's gap, which is too narrow in such crystals, and leave out excitons, which lower a real edge and so take back much of that error, or reverse it. In our two tests, that gap lay 0.3 and 0.4 eV above the measured edge of absorption.", "Coordinates of k are in the reciprocal axes of the conventional cell.", "The remaining notes are on the crystal's structure and ground state.", "In a crystal of molecules, the gap in r²SCAN+rVV10 was typically 35 to 45% narrower than by G₀W₀ in our tests."], "values": {"refractive_index_at_long_wavelengths": 1.82, "electronic_permittivity": 3.38, "refractive_index_at_589_nm": 1.98, "refractive_index_at_589_nm_by_polarisation": {"at 51° from a": 1.58, "at 37° from b": 1.86, "at 44° from a": 2.49}, "birefringence_at_long_wavelengths": 0.552, "birefringence_at_589_nm": 0.914, "abbe_number": 3.9, "onset_of_direct_absorption_at_1_per_μm_eV": 2.78, "onset_above_band_gap_eV": 0.02, "onset_of_direct_absorption_at_10_per_μm_eV": 2.83, "direct_absorption_at_589_nm_per_μm": 0, "efficiency_of_an_ideal_solar_cell_0.5_μm_thick_by_direct_absorption_percent": 5.3}, "structure": {"cell": {"a": 4.829, "b": 10.752, "c": 11.828, "alpha": 75.87, "beta": 82.61, "gamma": 88.3}, "sites": [["C", "2i", 0.0297, 0.0377, 0.2222], ["C", "2i", 0.111, 0.9897, 0.3453], ["C", "2i", 0.3242, 0.882, 0.3503], ["C", "2i", 0.3038, 0.8054, 0.8727], ["C", "2i", 0.3059, 0.8648, 0.9669], ["C", "2i", 0.3181, 0.398, 0.2892], ["C", "2i", 0.344, 0.2812, 0.9546], ["C", "2i", 0.3493, 0.3462, 0.0432], ["C", "2i", 0.3746, 0.4909, 0.3596], ["C", "2i", 0.3889, 0.8195, 0.474], ["C", "2i", 0.475, 0.6949, 0.8725], ["C", "2i", 0.4787, 0.8223, 0.052], ["H", "2i", 0.0767, 0.0434, 0.5933], ["H", "2i", 0.0777, 0.0392, 0.8007], ["H", "2i", 0.1079, 0.7909, 0.735], ["H", "2i", 0.2173, 0.0623, 0.1581], ["H", "2i", 0.1708, 0.9458, 0.9715], ["H", "2i", 0.2471, 0.8089, 0.3117], ["H", "2i", 0.1966, 0.0696, 0.3726], ["H", "2i", 0.208, 0.7675, 0.5279], ["H", "2i", 0.2174, 0.4289, 0.0453], ["H", "2i", 0.2587, 0.4619, 0.4472], ["H", "2i", 0.2941, 0.584, 0.3158], ["H", "2i", 0.2688, 0.5982, 0.7743], ["H", "2i", 0.4036, 0.4996, 0.6348], ["H", "2i", 0.4492, 0.8909, 0.5183], ["H", "2i", 0.5167, 0.9201, 0.2948], ["H", "2i", 0.4795, 0.8679, 0.1238], ["H", "2i", 0.4388, 0.2483, 0.5283], ["O", "2i", -0.0013, 0.4131, 0.8764], ["O", "2i", 0.0839, 0.3517, 0.2964], ["O", "2i", 0.1597, 0.2659, 0.7887], ["N", "2i", 0.1528, 0.8519, 0.7837], ["N", "2i", 0.1579, 0.3223, 0.8684], ["N", "2i", 0.4605, 0.6278, 0.7845]], "relaxed_in": "r²SCAN+rVV10", "starting_structure": "a measured one from the Crystallography Open Database"}, "ground_state": {"method": "r²SCAN+rVV10", "program": "dft", "energy_above_hull_meV_per_atom": 226, "magnetic_order": "none"}, "notes_on_the_results": {"notes": ["Every transition is moved up by 0.69 eV, which makes the least direct gap 2.78 eV, as in HSE06. That is also its band gap, to within 0.02 eV.", "The transition across r²SCAN+rVV10's least direct gap, at the zone-boundary point k = (0.5, −0.5, 0), is forbidden or nearly so: its Kane energy 2|p|²/m is under 0.01 eV. The first transition at that point whose mean Kane energy is 1 eV or more lies 0.16 eV higher. But absorption is strong just above that gap, so the transition across the least direct gap doesn't describe the edge.", "Some polarisation reaches 1 per μm at 2.78 eV, but from 3.24 to 3.78 eV none does, and only at 4.20 eV do they all. The first polarisation lies at 39° from a and the last at 52° from b, 88° apart. In between, the strongest absorption falls back to 0.00 per μm, at 3.34 eV.", "Up to 10 eV, the mean ε₂, smoothed by 0.1 eV, has 5 peaks, of which the lowest in energy and the most prominent are 7.0 at 3.0 eV, 1.2 at 4.5 eV, 2.5 at 5.5 eV and 2.1 at 6.5 eV.", "The mean indices, the absorption, its onsets and the efficiency are from n and k averaged over the three principal polarisations, whose permittivities are the eigenvalues of the complex tensor. The electronic permittivity is the mean of those eigenvalues in the static limit, and so needn't be the mean index squared.", "Sunlight (AM1.5G) offers 3.4 mA/cm² above the band gap of 2.76 eV, of which a film 500 nm thick on a mirror, with no reflection at its front, absorbs 2.4. With only the radiative loss of a perfect absorber with that gap, a film's efficiency would be 5.3%.", "At photon energies where a polarisation has a negative ε₁ and an ε₂ under 0.05, it reflects light and hardly absorbs it, so its k counts as zero in the absorption, the onsets and the efficiency. That holds for a uniform film, and for these smeared lines, which have no far tails. Lines with tails could absorb much of that light, and so could a film of very fine grains, unless all three ε₁ are negative. Counting that k would raise the efficiency from 5.3 to 7.0%.", "The remaining notes are on the crystal's structure and ground state.", "Its volume ends 7% smaller than in the measured structure from which it began. The calculation leaves out thermal and zero-point expansion."]}, "run_times": {"this_property": ["HSE06 single point with band energies (70 atoms, 20 k-points, bands at 7 k-points): 41 s on 32 vCPUs (Intel Xeon).", "r²SCAN+rVV10 single point with independent-particle optics (70 atoms, 36 k-points, 18-point k-mesh for the optics, 252 bands, k·p interpolation between the k-points): 27 s on 16 vCPUs (AMD EPYC).", "r²SCAN+rVV10 single point with independent-particle optics (70 atoms, 36 k-points, 1 k-point for the optics, 88 empty bands): 23 s on 16 vCPUs (AMD EPYC).", "Together these used 35 vCPU-minutes."]}}